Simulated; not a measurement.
{"formula": "RbBH4", "space_group": "F-43m", "property": "a first look at the mean thermal expansion and, from orthorhombic up, each axis's", "method": {"name": "quasi-harmonic phonons in a learned potential, starting from the crystal as relaxed in r²SCAN", "program": "the learned potential PET-MAD", "settings": {"potential": "PET-MAD"}, "run_in": "PET-MAD", "by_quantity": ["bulk modulus: PET-MAD, Reuss's bound at 300 K, on a structure that the potential relaxed and DFT didn't", "Grüneisen parameter, linear thermal expansion: PET-MAD, quasi-harmonic to first order, on a structure that the potential relaxed and DFT didn't, at 300 K", "heat capacity: PET-MAD, quasi-harmonic to first order, at constant pressure, on a structure that the potential relaxed and DFT didn't, at 300 K"], "in_general": "The potential, not DFT, relaxes the crystal, whose phonons are calculated with it pulled and pushed. Grüneisen's relation gives the expansion, at the volume of 0 K. A potential's phonons can change erratically with strain. Which axis expands most is often wrong. The potential gives the forces and stresses. Our own scripts relax the crystal and take its compliance and force constants by finite differences, phonopy interpolates those, and the scripts sum over the modes.", "caveats": ["This first-order formula was chosen here over the full quasi-harmonic one because it matched measured expansions better, and this crystal may have been among those compared.", "At room temperature it is cubic, with its BH₄ ions oriented at random. This is an ordered cubic model, in which they all have the same orientation."]}, "values": {"mean_linear_thermal_expansion_at_300_K_by_a_learned_potential_in_10⁻⁶/K": 66.2, "mean_linear_thermal_expansion_from_300_to_1000_K_by_a_learned_potential_in_10⁻⁶/K": null, "mean_Grüneisen_parameter_at_300_K_by_a_learned_potential": 1.67, "thermal_pressure_coefficient_at_300_K_by_a_learned_potential_in_MPa/K": 2.36, "Reuss_bulk_modulus_at_300_K_by_a_learned_potential_in_GPa": "9.0 (and 15.0 at 0 K without vibrations)", "heat_capacity_at_constant_pressure_at_300_K_by_a_learned_potential_in_J/(K·mol_of_atoms)": 13.5, "thermal_expansion_along_a_at_300_K_by_a_learned_potential_in_10⁻⁶/K": 66.2, "thermal_expansion_along_b_at_300_K_by_a_learned_potential_in_10⁻⁶/K": 66.2, "thermal_expansion_along_c_at_300_K_by_a_learned_potential_in_10⁻⁶/K": 66.2}, "structure": {"cell": {"a": 6.932}, "sites": [["Rb", "4a", 0, 0, 0], ["B", "4b", 0.5, 0.5, 0.5], ["H", "16e", 0.398, 0.398, 0.398]], "relaxed_in": "r²SCAN", "starting_structure": "a calculated one from the Materials Project"}, "notes_on_the_results": {"notes": ["Thermal expansion, quasi-harmonic to first order, in the learned potential PET-MAD, which learned r²SCAN. The potential itself relaxed the crystal, to 13.87 Å³ per atom, and every value here is for that structure, which DFT didn't relax. The phonons are on a dense mesh, with the crystal pulled and pushed a little. It leaves out electrons, spins, defects, melting and other changes of phase, and any anharmonicity beyond the modes' shift with strain.", "At 300 K the mean linear coefficient is 66.2 × 10⁻⁶/K. The mean coefficient is 40.6 at 100 K and 59.5 at 200 K. By 400 K its mean length has changed by over 1.7%, beyond which this first-order theory isn't trusted. At face value, and if the crystal stays solid, it gives an average of 72.2 from 300 to 1000 K, which isn't counted as a result. The modes and the stiffness are kept as at 0 K, so a real crystal's coefficient usually rises further when hot.", "At 300 K the coefficient is the mean Grüneisen parameter, 1.67, times the heat capacity, 1.41 J/(K cm³), over three times the bulk modulus, 11.9 GPa by Reuss's bound, all at the volume that zero-point motion gives at 0 K. The first two multiply to the thermal pressure coefficient, by which the pressure rises at fixed volume: 2.36 MPa/K.", "The lowest third of the modes, at 118 cm⁻¹ on average and with 50% of their kinetic energy on Rb, have a Grüneisen parameter of 1.82, and add 47.1 × 10⁻⁶/K to the mean coefficient. For the middle third (723 cm⁻¹, 92% on H) those are 1.50 and 19.0, and for the highest (1945 cm⁻¹, 95% on H) 0.13 and 0.1.", "Zero-point motion changes the static crystal's volume by +4.41%, and warming to 300 K by a further +4.14%. That takes the bulk modulus from the static crystal's 15.0 GPa to 9.0. The heat capacity at 300 K is 12.3 J/(K·mol of atoms) at constant volume, and 13.5 at constant pressure."]}, "run_times": {"this_calculation": ["The learned potential PET-MAD, relaxation (6 atoms): 15 s on 4 vCPUs (Intel Xeon).", "The learned potential PET-MAD, relaxation, and quasi-harmonic phonons in supercells (6-atom unit cell): 54 s on 4 vCPUs (Intel Xeon).", "Together these used 4.6 vCPU-minutes."]}}